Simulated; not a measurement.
{"formula": "TiFeB3", "space_group": "Cmcm", "property": "altermagnetism and spin splitting", "method": {"name": "r²SCAN", "program": "dft", "known_error": "Its classing of a given order agreed with a second analysis for all 137 antiferromagnets in our tests, so it is as sure as the calculated order and structure."}, "notes": ["The remaining notes are on the crystal's structure and ground state.", "r²SCAN puts the magnetic metals Cr, Fe and Co too low in energy beside many of their compounds, so one that has been made can seem unstable, most of all where that element is among its competing phases.", "r²SCAN can give a metal moments that are too large, or that the real one lacks, and can choose the wrong order."], "caution": "The crystal's structure or ground state is in some doubt; see the notes after the results.", "structure": {"cell": {"a": 3.132, "b": 17.866, "c": 2.992}, "sites": [["Ti", "4c", 0, 0.0742, 0.25], ["Fe", "4c", 0, 0.7941, 0.25], ["B", "4c", 0, 0.3769, 0.25], ["B", "4c", 0, 0.4753, 0.25], ["B", "4c", 0, 0.6754, 0.25]], "relaxed_in": "r²SCAN", "starting_structure": "a calculated one from the Alexandria database"}, "values": {"is_altermagnet": false, "largest_spin_moment_within_a_sphere_μB": 2.15}, "ground_state": {"method": "r²SCAN", "program": "dft", "energy_above_hull_meV_per_atom": 44, "magnetic_order": "antiferromagnetic"}, "notes_on_the_results": {"notes": ["In the calculated order, spins are opposed in 1/4 of the Fe–Fe pairs at 2.68 Å and in none at 2.99 Å. The real crystal's pattern can be another.", "It isn't an altermagnet, since a translation takes one spin's atoms to the other's, which makes the two spins' bands the same at every k-point. None of the orders that were searched is one.", "The remaining notes are on the crystal's structure and ground state.", "A non-collinear magnetic order, of which none was calculated, is likely to be lower.", "In its magnetic order, a distortion shifts atoms by up to 0.06 Å, which is averaged out in the structure that is given."]}}